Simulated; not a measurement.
{"formula": "Mn2SiO4", "space_group": "Pnma", "property": "the elastic constants, and the bulk, shear and Young's moduli, in a hybrid", "method": {"name": "small strains in a hybrid, starting from the crystal as relaxed in r²SCANh", "program": "dft", "run_in": "r²SCANh", "as_run": ["The DFT code strained the relaxed crystal in r²SCANh. Its stresses aren't corrected for its coarse k-mesh, since r²SCAN may not hold this insulator's state."], "in_general": "The crystal is strained slightly along each independent direction, in the hybrid that relaxed it and its own magnetic order. Each cell's atoms are relaxed on a coarse k-mesh, and r²SCAN's change of stress on a fine one corrects for that, except in a magnetic or correlated insulator, or where a strain nearly closes r²SCAN's gap. The moduli are Hill's means at 0 K. The DFT code relaxes the crystal and each strained cell's atoms, and gives the stresses. Our own scripts combine them and fit the constants."}, "notes": ["The DFT code strained the relaxed crystal in r²SCANh. Its stresses aren't corrected for its coarse k-mesh, since r²SCAN may not hold this insulator's state."], "structure": {"cell": {"a": 10.531, "b": 6.244, "c": 4.885}, "sites": [["Mn", "4a", 0, 0, 0], ["Mn", "4c", 0.2188, 0.25, 0.4855], ["Si", "4c", 0.4033, 0.25, 0.9268], ["O", "4c", 0.047, 0.25, 0.711], ["O", "4c", 0.4064, 0.25, 0.2576], ["O", "8d", 0.164, 0.541, 0.2864]], "relaxed_in": "r²SCANh", "starting_structure": "a measured one from the Crystallography Open Database"}, "values": {"bulk_modulus_in_GPa": 133, "shear_modulus_in_GPa": 54, "Young's_modulus_in_GPa": 142}, "notes_on_the_results": {"notes": ["Elastic constants in GPa (atoms relaxed under strains of about 1%, x along a and y in the plane of a and b): C₁₁ = 168, C₁₂ = 95.3, C₁₃ = 89.1, C₂₂ = 218, C₂₃ = 99.6, C₃₃ = 261, C₄₄ = 53.6, C₅₅ = 55.9, C₆₆ = 43.3.", "A polycrystal, by Hill's mean: bulk modulus 133 GPa, shear modulus 53.8 GPa, Young's modulus 142 GPa, Poisson's ratio 0.32."]}, "run_times": {"this_calculation": ["r²SCANh relaxation in a fixed cell for the elastic constants, 7 runs (28 atoms, 18 k-points, spin-polarised): from 8.8 min to 24 min (both of those: 7 steps) on 16 vCPUs, summing to 1.7 h."]}}